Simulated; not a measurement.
{"formula": "Ru3Sn2S2", "space_group": "R-3m", "property": "Mössbauer parameters", "of": {"nucleus": "99Ru"}, "method": {"name": "r²SCAN", "program": "dft", "known_error": "In our tests its isomer shifts missed 11 measured ones by 0.06 mm/s on average, of a range of 1.9."}, "notes": ["The parameters are for atoms at rest. Velocities are for the γ ray of 89.4 keV. The coupling is eQVzz, for the excited level's tabulated quadrupole moment Q of +231 mb (Stone, IAEA, INDC(NDS)-0833, 2021).", "The hyperfine field rests on the calculated magnetic order, leaves out its orbital and dipolar parts, which can be as large, and isn't given as a value. In our tests on two oxides, with parallel spins, it was 0.9 and 2.9 times the measured one.", "The isomer shift is against Ru metal, from the density at the nucleus by a straight line that is fitted to the measured shifts of 11 sites. Four of those are complex ions, which we calculated in salts of our own choice. We haven't compared this nucleus's calculated couplings with measured ones.", "Spin–orbit coupling is left out, which can move the gradients at and beside Sn. In our tests it moved some heavy elements' by next to nothing, and Bi's in Bi₂Se₃ by over half.", "The gradients are those of the magnetic state, whose order, uneven filling of the orbitals or slight distortion can give a site a gradient or an asymmetry that the structure's symmetry forbids.", "The gradient at Ru depends on how its open d shell is filled, which spin–orbit coupling, left out here, can change. In our tests on four salts of Fe with nearly degenerate d orbitals, the splittings were mostly 1.6 to 3 times too large.", "The remaining notes are on the crystal's structure and ground state.", "The magnetic orders were compared without spin–orbit coupling, which is strong on Ru, and can change which is lowest.", "r²SCAN can give a metal moments that are too large, or that the real one lacks, and can choose the wrong order."], "caution": "The crystal's structure or ground state is in some doubt; see the notes after the results.", "structure": {"cell": {"a": 5.633, "c": 13.455}, "sites": [["Ru", "9d", 0.5, 0, 0.5], ["Sn", "3a", 0, 0, 0], ["Sn", "3b", 0, 0, 0.5], ["S", "6c", 0, 0, 0.2886]], "relaxed_in": "r²SCAN", "starting_structure": "a calculated one from the Alexandria database"}, "values": {"sites": {"Ru": {"isomer_shift_mm_per_s": -0.54, "quadrupole_coupling_mm_per_s": -0.57, "Vzz_1e21_V_per_m2": -7.3, "asymmetry": 0.2, "Vzz_axis": "at 30° to its shortest bond (to S)", "contact_hyperfine_field_T": null}}}, "ground_state": {"method": "r²SCAN", "program": "dft", "energy_above_hull_meV_per_atom": 78, "magnetic_order": "antiferromagnetic", "kind_of_order_is_decided_in_this_method": false}, "notes_on_the_results": {"notes": ["At Ru the calculation gives a contact hyperfine field of size 12.2 T.", "By Löwdin's projections, Ru's d orbitals hold 7.41 electrons, and dxy + dx²−y² − (dxz + dyz)/2 − dz² is −0.06, with z along the axis of Vzz. These counts move charge from anions to cations, so they compare only between sites with like neighbours, and to about 0.03 electron. A positive imbalance makes Vzz more positive, but uneven p orbitals, which aren't counted, often outweigh it.", "The remaining notes are on the crystal's structure and ground state.", "The magnetic order is undecided, since the lowest states are too close to rank with confidence."]}, "run_times": {"this_property": ["r²SCAN single point with electric field gradients, 2 runs (14 atoms, spin-polarised): 25 s (392 k-points) and 56 s (864 k-points) on 16 vCPUs.", "r²SCAN single point (14 atoms, 392 k-points, spin-polarised): 34 s on 16 vCPUs (AMD EPYC).", "Together these used 31 vCPU-minutes."]}}